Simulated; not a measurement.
{"material": "amorphous Sc₀.₉Lu₀.₁O₁.₅ on GaN", "family": "amorphous insulators on GaN and silicon carbide", "design": {"channel": "GaN", "host": "Sc", "guest": "Lu", "share": 0.1, "nitrogen": 0}, "what": "one periodic stack of amorphous Sc₀.₉Lu₀.₁O₁.₅ and GaN(0001), with two interfaces", "formula": "Ga120Lu4Sc40H18N120O75", "method": "Quenched from the melt with the learned potential PET-MAD, and partly relaxed in r²SCAN with the channel's inner planes held. The barriers use this stack's line-up, HSE06 edges for the channel, and dielectric-dependent PBE0 edges for the vibrating glass. The channel is two mirrored halves, whose backs are capped with hydrogen and face each other across a gap.", "check_against_measurements": {"summary": "Barriers for holes were compared with 18 photoemission values from three groups, mostly of simple oxides on GaN. A change of insulator within one group's values was 0.63 eV off, against 1.03 eV for predicting no change, but among the metal oxides alone it was hardly better than predicting no change. Barriers for electrons failed the same check (1.6 eV off, no better than no change), and oxynitrides, the interface's own dipole and the other properties are unchecked.", "properties": {"barrier for holes": {"bar": "missed, with an error in a change of 0.63 eV, where 0.5 was allowed and predicting no change gives 1.03", "least_change_taken_as_resolved": "0.65 eV"}}, "failed": {"barrier for electrons": "an error in a change of 1.63 eV, against a bar of 0.50 and 1.60 for predicting no change"}}, "known_limit": "Against 12 measured cases on GaN and SiC, ten of this method's conduction edges were within about 0.8 eV, as often high as low. MgO's was about 3 eV too low, and that of an oxide of Al and Ti 1.5 eV too high. So a change in the barrier for electrons between insulators was no better than predicting none.", "caveats": ["By our own rule, a cell is partly crystallised if its cations' strongest Bragg peak is over half a perfect crystal's. Glassy ones have 0.15 to 0.4 of it, and some lie between.", "The hybrid's gaps of these glasses can miss those of real films by about 2 eV either way. Silica's is 9.9 eV against a measured 8.9 (Afanas'ev and Stesmans, 2000), and MgO's barriers on GaN are 2.3 eV for holes and 0.1 for electrons, against a measured 1.2 and 2.8 (Supardan and colleagues, 2019)."], "quench_ps": 14.1, "partly_crystallised": false, "strongest_bragg_peak_of_the_cations": 0.387, "barriers_ev": {"electrons": 2.013, "holes": 0.722}, "r2scan_gap_at_one_k_point_ev": 2.329, "largest_force_left_ev_angstrom": 0.101, "structure_from_learned_potential": {"lattice_angstrom": [[9.567, 5.524, 0.0], [-9.567, 5.524, 0.0], [0.0, 0.0, 44.326]], "sites_fractional": [["Ga", 0.9994, 0.4995, 0.6332], ["Ga", 0.1644, 0.8316, 0.6342], ["Ga", 0.0007, 0.9991, 0.6322], ["Ga", 0.1654, 0.3337, 0.6322], ["Ga", 0.3334, 0.6687, 0.6331], ["Ga", 0.332, 0.1664, 0.6309], ["Ga", 0.5003, 0.5015, 0.6326], ["Ga", 0.6643, 0.8312, 0.6317], ["Ga", 0.4992, 0.9995, 0.6323], ["Ga", 0.6661, 0.3333, 0.6323], ["Ga", 0.8328, 0.6673, 0.6342], ["Ga", 0.8333, 0.1691, 0.632], ["N", 0.1645, 0.6663, 0.6189], ["N", 0.3308, 0.9976, 0.6187], ["N", 0.1654, 0.1665, 0.6177], ["N", 0.333, 0.5011, 0.6189], ["N", 0.5001, 0.8343, 0.6179], ["N", 0.4997, 0.3335, 0.6181], ["N", 0.6682, 0.667, 0.6183], ["N", 0.833, 0.0003, 0.6189], ["N", 0.6654, 0.1667, 0.6182], ["N", 0.8332, 0.501, 0.6191], ["N", 0.9991, 0.8316, 0.6188], ["N", 0.9992, 0.3348, 0.618], ["Ga", 0.1663, 0.6667, 0.5747], ["Ga", 0.3327, 0.999, 0.5744], ["Ga", 0.1663, 0.1667, 0.5739], ["Ga", 0.3334, 0.5004, 0.5746], ["Ga", 0.4999, 0.8333, 0.5741], ["Ga", 0.5003, 0.3336, 0.5741], ["Ga", 0.6673, 0.6666, 0.5743], ["Ga", 0.8334, 0.0, 0.5744], ["Ga", 0.6664, 0.1666, 0.5742], ["Ga", 0.8336, 0.5005, 0.5747], ["Ga", 1.0, 0.8327, 0.5746], ["Ga", 1.0, 0.3339, 0.5741], ["N", 0.0, 0.5, 0.56], ["N", 0.1667, 0.8333, 0.56], ["N", 0.0, 0.0, 0.56], ["N", 0.1667, 0.3333, 0.56], ["N", 0.3333, 0.6667, 0.56], ["N", 0.3333, 0.1667, 0.56], ["N", 0.5, 0.5, 0.56], ["N", 0.6667, 0.8333, 0.56], ["N", 0.5, 0.0, 0.56], ["N", 0.6667, 0.3333, 0.56], ["N", 0.8333, 0.6667, 0.56], ["N", 0.8333, 0.1667, 0.56], ["Ga", 0.0, 0.5, 0.5158], ["Ga", 0.1667, 0.8333, 0.5158], ["Ga", 0.0, 0.0, 0.5158], ["Ga", 0.1667, 0.3333, 0.5158], ["Ga", 0.3333, 0.6667, 0.5158], ["Ga", 0.3333, 0.1667, 0.5158], ["Ga", 0.5, 0.5, 0.5158], ["Ga", 0.6667, 0.8333, 0.5158], ["Ga", 0.5, 0.0, 0.5158], ["Ga", 0.6667, 0.3333, 0.5158], ["Ga", 0.8333, 0.6667, 0.5158], ["Ga", 0.8333, 0.1667, 0.5158], ["N", 0.1667, 0.6667, 0.5014], ["N", 0.3333, 1.0, 0.5014], ["N", 0.1667, 0.1667, 0.5014], ["N", 0.3333, 0.5, 0.5014], ["N", 0.5, 0.8333, 0.5014], ["N", 0.5, 0.3333, 0.5014], ["N", 0.6667, 0.6667, 0.5014], ["N", 0.8333, 1.0, 0.5014], ["N", 0.6667, 0.1667, 0.5014], ["N", 0.8333, 0.5, 0.5014], ["N", 0.0, 0.8333, 0.5014], ["N", 1.0, 0.3333, 0.5014], ["Ga", 0.1667, 0.6667, 0.4572], ["Ga", 0.3333, 1.0, 0.4572], ["Ga", 0.1667, 0.1667, 0.4572], ["Ga", 0.3333, 0.5, 0.4572], ["Ga", 0.5, 0.8333, 0.4572], ["Ga", 0.5, 0.3333, 0.4572], ["Ga", 0.6667, 0.6667, 0.4572], ["Ga", 0.8333, 1.0, 0.4572], ["Ga", 0.6667, 0.1667, 0.4572], ["Ga", 0.8333, 0.5, 0.4572], ["Ga", 0.0, 0.8333, 0.4572], ["Ga", 1.0, 0.3333, 0.4572], ["N", 0.0, 0.5, 0.4428], ["N", 0.1667, 0.8333, 0.4428], ["N", 0.0, 0.0, 0.4428], ["N", 0.1667, 0.3333, 0.4428], ["N", 0.3333, 0.6667, 0.4428], ["N", 0.3333, 0.1667, 0.4428], ["N", 0.5, 0.5, 0.4428], ["N", 0.6667, 0.8333, 0.4428], ["N", 0.5, 0.0, 0.4428], ["N", 0.6667, 0.3333, 0.4428], ["N", 0.8333, 0.6667, 0.4428], ["N", 0.8333, 0.1667, 0.4428], ["Ga", 0.0, 0.5, 0.3986], ["Ga", 0.1667, 0.8333, 0.3986], ["Ga", 0.0, 0.0, 0.3986], ["Ga", 0.1667, 0.3333, 0.3986], ["Ga", 0.3333, 0.6667, 0.3986], ["Ga", 0.3333, 0.1667, 0.3986], ["Ga", 0.5, 0.5, 0.3986], ["Ga", 0.6667, 0.8333, 0.3986], ["Ga", 0.5, 0.0, 0.3986], ["Ga", 0.6667, 0.3333, 0.3986], ["Ga", 0.8333, 0.6667, 0.3986], ["Ga", 0.8333, 0.1667, 0.3986], ["N", 0.1667, 0.6667, 0.3842], ["N", 0.3333, 1.0, 0.3842], ["N", 0.1667, 0.1667, 0.3842], ["N", 0.3333, 0.5, 0.3842], ["N", 0.5, 0.8333, 0.3842], ["N", 0.5, 0.3333, 0.3842], ["N", 0.6667, 0.6667, 0.3842], ["N", 0.8333, 1.0, 0.3842], ["N", 0.6667, 0.1667, 0.3842], ["N", 0.8333, 0.5, 0.3842], ["N", 0.0, 0.8333, 0.3842], ["N", 1.0, 0.3333, 0.3842], ["H", 0.3333, 1.0, 0.3612], ["H", 0.1667, 0.1667, 0.3612], ["H", 0.3333, 0.5, 0.3612], ["H", 0.5, 0.8333, 0.3612], ["H", 0.6667, 0.6667, 0.3612], ["H", 0.6667, 0.1667, 0.3612], ["H", 0.8333, 0.5, 0.3612], ["H", 0.0, 0.8333, 0.3612], ["H", 1.0, 0.3333, 0.3612], ["Ga", 0.003, 0.4997, 0.9985], ["Ga", 0.1688, 0.8308, 0.0001], ["Ga", 0.0036, 0.9966, 0.0], ["Ga", 0.1754, 0.3363, 0.0001], ["Ga", 0.3378, 0.6655, 0.999], ["Ga", 0.3363, 0.1659, 0.0014], ["Ga", 0.5042, 0.5018, 0.9987], ["Ga", 0.6711, 0.8308, 0.9986], ["Ga", 0.5025, 0.9971, 0.002], ["Ga", 0.6717, 0.336, 0.0009], ["Ga", 0.8369, 0.6652, 0.9977], ["Ga", 0.8406, 0.1661, 0.0032], ["N", 0.1711, 0.6654, 0.0138], ["N", 0.3351, 0.9975, 0.015], ["N", 0.1689, 0.1658, 0.0146], ["N", 0.3398, 0.502, 0.0144], ["N", 0.504, 0.8308, 0.0143], ["N", 0.5038, 0.3354, 0.0144], ["N", 0.6713, 0.6649, 0.0136], ["N", 0.836, 0.9953, 0.0148], ["N", 0.67, 0.167, 0.0145], ["N", 0.8379, 0.5015, 0.0142], ["N", 0.0017, 0.8297, 0.014], ["N", 0.0077, 0.3369, 0.0146], ["Ga", 0.1674, 0.6663, 0.0581], ["Ga", 0.3331, 0.9993, 0.0589], ["Ga", 0.1665, 0.1665, 0.0586], ["Ga", 0.3345, 0.5006, 0.0584], ["Ga", 0.5006, 0.8322, 0.0584], ["Ga", 0.5007, 0.3343, 0.0585], ["Ga", 0.6675, 0.6663, 0.0579], ["Ga", 0.8333, 0.9983, 0.0587], ["Ga", 0.6669, 0.167, 0.0589], ["Ga", 0.8345, 0.5011, 0.0582], ["Ga", 0.9998, 0.8324, 0.0582], ["Ga", 0.0019, 0.335, 0.0586], ["N", 0.0, 0.5, 0.073], ["N", 0.1667, 0.8333, 0.073], ["N", 0.0, 0.0, 0.073], ["N", 0.1667, 0.3333, 0.073], ["N", 0.3333, 0.6667, 0.073], ["N", 0.3333, 0.1667, 0.073], ["N", 0.5, 0.5, 0.073], ["N", 0.6667, 0.8333, 0.073], ["N", 0.5, 0.0, 0.073], ["N", 0.6667, 0.3333, 0.073], ["N", 0.8333, 0.6667, 0.073], ["N", 0.8333, 0.1667, 0.073], ["Ga", 0.0, 0.5, 0.1172], ["Ga", 0.1667, 0.8333, 0.1172], ["Ga", 0.0, 0.0, 0.1172], ["Ga", 0.1667, 0.3333, 0.1172], ["Ga", 0.3333, 0.6667, 0.1172], ["Ga", 0.3333, 0.1667, 0.1172], ["Ga", 0.5, 0.5, 0.1172], ["Ga", 0.6667, 0.8333, 0.1172], ["Ga", 0.5, 0.0, 0.1172], ["Ga", 0.6667, 0.3333, 0.1172], ["Ga", 0.8333, 0.6667, 0.1172], ["Ga", 0.8333, 0.1667, 0.1172], ["N", 0.1667, 0.6667, 0.1316], ["N", 0.3333, 1.0, 0.1316], ["N", 0.1667, 0.1667, 0.1316], ["N", 0.3333, 0.5, 0.1316], ["N", 0.5, 0.8333, 0.1316], ["N", 0.5, 0.3333, 0.1316], ["N", 0.6667, 0.6667, 0.1316], ["N", 0.8333, 1.0, 0.1316], ["N", 0.6667, 0.1667, 0.1316], ["N", 0.8333, 0.5, 0.1316], ["N", 0.0, 0.8333, 0.1316], ["N", 1.0, 0.3333, 0.1316], ["Ga", 0.1667, 0.6667, 0.1758], ["Ga", 0.3333, 1.0, 0.1758], ["Ga", 0.1667, 0.1667, 0.1758], ["Ga", 0.3333, 0.5, 0.1758], ["Ga", 0.5, 0.8333, 0.1758], ["Ga", 0.5, 0.3333, 0.1758], ["Ga", 0.6667, 0.6667, 0.1758], ["Ga", 0.8333, 1.0, 0.1758], ["Ga", 0.6667, 0.1667, 0.1758], ["Ga", 0.8333, 0.5, 0.1758], ["Ga", 0.0, 0.8333, 0.1758], ["Ga", 1.0, 0.3333, 0.1758], ["N", 0.0, 0.5, 0.1902], ["N", 0.1667, 0.8333, 0.1902], ["N", 0.0, 0.0, 0.1902], ["N", 0.1667, 0.3333, 0.1902], ["N", 0.3333, 0.6667, 0.1902], ["N", 0.3333, 0.1667, 0.1902], ["N", 0.5, 0.5, 0.1902], ["N", 0.6667, 0.8333, 0.1902], ["N", 0.5, 0.0, 0.1902], ["N", 0.6667, 0.3333, 0.1902], ["N", 0.8333, 0.6667, 0.1902], ["N", 0.8333, 0.1667, 0.1902], ["Ga", 0.0, 0.5, 0.2344], ["Ga", 0.1667, 0.8333, 0.2344], ["Ga", 0.0, 0.0, 0.2344], ["Ga", 0.1667, 0.3333, 0.2344], ["Ga", 0.3333, 0.6667, 0.2344], ["Ga", 0.3333, 0.1667, 0.2344], ["Ga", 0.5, 0.5, 0.2344], ["Ga", 0.6667, 0.8333, 0.2344], ["Ga", 0.5, 0.0, 0.2344], ["Ga", 0.6667, 0.3333, 0.2344], ["Ga", 0.8333, 0.6667, 0.2344], ["Ga", 0.8333, 0.1667, 0.2344], ["N", 0.1667, 0.6667, 0.2488], ["N", 0.3333, 1.0, 0.2488], ["N", 0.1667, 0.1667, 0.2488], ["N", 0.3333, 0.5, 0.2488], ["N", 0.5, 0.8333, 0.2488], ["N", 0.5, 0.3333, 0.2488], ["N", 0.6667, 0.6667, 0.2488], ["N", 0.8333, 1.0, 0.2488], ["N", 0.6667, 0.1667, 0.2488], ["N", 0.8333, 0.5, 0.2488], ["N", 0.0, 0.8333, 0.2488], ["N", 1.0, 0.3333, 0.2488], ["H", 0.3333, 1.0, 0.2718], ["H", 0.1667, 0.1667, 0.2718], ["H", 0.3333, 0.5, 0.2718], ["H", 0.5, 0.8333, 0.2718], ["H", 0.6667, 0.6667, 0.2718], ["H", 0.6667, 0.1667, 0.2718], ["H", 0.8333, 0.5, 0.2718], ["H", 0.0, 0.8333, 0.2718], ["H", 1.0, 0.3333, 0.2718], ["O", 0.6633, 0.2836, 0.7856], ["O", 0.4978, 0.0049, 0.6745], ["Sc", 0.6776, 0.127, 0.8725], ["Sc", 0.0845, 0.9262, 0.8121], ["O", 0.5933, 0.4755, 0.8361], ["Sc", 0.3817, 0.4297, 0.8152], ["O", 0.8382, 0.6684, 0.9548], ["O", 0.1993, 0.9897, 0.9044], ["Sc", 0.4782, 0.7472, 0.8623], ["O", 0.1629, 0.4806, 0.7258], ["O", 0.3691, 0.3314, 0.9018], ["O", 0.9888, 0.147, 0.7225], ["Sc", 0.5018, 0.3283, 0.9359], ["O", 0.6748, 0.9997, 0.9071], ["Sc", 0.1604, 0.169, 0.6978], ["O", 0.0979, 0.1041, 0.7851], ["Sc", 0.9107, 0.9794, 0.7616], ["O", 0.5159, 0.1626, 0.9081], ["Sc", 0.1728, 0.6578, 0.9319], ["O", 0.8298, 0.8453, 0.7218], ["Sc", 0.337, 0.9624, 0.8723], ["O", 0.9213, 0.716, 0.8232], ["O", 0.3454, 0.8386, 0.9097], ["O", 0.6667, 0.3324, 0.6747], ["O", 0.4917, 0.1705, 0.7219], ["O", 0.3393, 0.6601, 0.9565], ["O", 0.49, 0.6663, 0.7239], ["Sc", 0.9776, 0.6591, 0.7743], ["O", 0.6582, 0.8241, 0.674], ["O", 0.5057, 0.9898, 0.9597], ["O", 0.025, 0.1338, 0.8937], ["O", 0.3284, 0.1683, 0.6732], ["Sc", 0.7783, 0.4437, 0.8217], ["O", 0.6702, 0.8147, 0.8451], ["Sc", 0.0056, 0.329, 0.702], ["Sc", 0.5469, 0.3404, 0.8709], ["Sc", 0.8432, 0.4961, 0.9278], ["O", 0.8313, 0.3274, 0.725], ["O", 0.3819, 0.1522, 0.8537], ["O", 0.9437, 0.4644, 0.7931], ["Sc", 0.9969, 0.8328, 0.706], ["O", 0.8537, 0.166, 0.9621], ["Sc", 0.0375, 0.1953, 0.8204], ["O", 0.6547, 0.488, 0.7223], ["O", 0.1486, 0.623, 0.8548], ["O", 0.3306, 0.313, 0.7288], ["Sc", 0.6498, 0.6614, 0.7031], ["Sc", 0.0159, 0.431, 0.8752], ["O", 0.196, 0.3395, 0.9584], ["Sc", 0.3313, 0.4871, 0.9276], ["Sc", 0.8247, 0.9987, 0.6959], ["Sc", 0.3503, 0.8727, 0.7723], ["O", 0.291, 0.0031, 0.7869], ["O", 0.8664, 0.1361, 0.7864], ["Sc", 0.8537, 0.9639, 0.8731], ["Lu", 0.0193, 0.1726, 0.9388], ["O", 0.9931, 0.8468, 0.7697], ["O", 0.8088, 0.0979, 0.8475], ["Sc", 0.0207, 0.6977, 0.861], ["Sc", 0.6925, 0.9767, 0.8114], ["O", 0.5026, 0.6728, 0.905], ["Sc", 0.2654, 0.143, 0.7622], ["Sc", 0.3356, 0.491, 0.7475], ["O", 0.5043, 0.499, 0.9559], ["Sc", 0.4987, 0.829, 0.7015], ["Sc", 0.3413, 0.0011, 0.9367], ["Sc", 0.5886, 0.4134, 0.7657], ["O", 0.8472, 0.8153, 0.9026], ["O", 0.7661, 0.5563, 0.7824], ["O", 0.5305, 0.9887, 0.7934], ["Sc", 0.4867, 0.1455, 0.8112], ["O", 0.9952, 0.4935, 0.6759], ["O", 0.4182, 0.2725, 0.7901], ["O", 0.3367, 0.6961, 0.6736], ["O", 0.5025, 0.949, 0.8546], ["Sc", 0.6591, 0.1621, 0.7017], ["O", 0.8312, 0.3118, 0.9047], ["Lu", 0.7052, 0.6827, 0.8103], ["O", 0.3787, 0.6044, 0.832], ["O", 0.987, 0.6545, 0.7261], ["O", 0.1431, 0.3125, 0.6732], ["O", 0.6687, 0.002, 0.7198], ["O", 0.0003, 0.9943, 0.6743], ["O", 0.5179, 0.5026, 0.6737], ["O", 0.0001, 0.0062, 0.8411], ["O", 0.0007, 0.5175, 0.9573], ["O", 0.6565, 0.807, 0.9572], ["O", 0.1717, 0.4947, 0.9085], ["O", 0.0125, 0.9956, 0.9582], ["Sc", 0.2128, 0.1647, 0.8761], ["O", 0.8295, 0.1712, 0.6741], ["Sc", 0.0124, 0.8472, 0.9296], ["Sc", 0.3333, 0.004, 0.6994], ["O", 0.836, 0.6669, 0.6769], ["O", 0.2306, 0.2766, 0.8401], ["O", 0.1595, 0.8339, 0.6768], ["O", 0.1842, 0.6996, 0.7844], ["O", 0.681, 0.343, 0.9585], ["Sc", 0.169, 0.5437, 0.8145], ["Lu", 0.6927, 0.167, 0.9382], ["Lu", 0.1725, 0.6571, 0.7042], ["O", 0.7429, 0.8611, 0.7856], ["O", 0.1724, 0.8341, 0.9578], ["O", 0.181, 0.8805, 0.8446], ["O", 0.0395, 0.3622, 0.837], ["O", 0.0145, 0.6717, 0.9083], ["O", 0.662, 0.4806, 0.9082], ["Sc", 0.5162, 0.835, 0.9325], ["O", 0.6443, 0.256, 0.8445], ["O", 0.3424, 0.8492, 0.7259], ["Sc", 0.4919, 0.3335, 0.6972], ["O", 0.8759, 0.4931, 0.8606], ["Sc", 0.6794, 0.6713, 0.9279], ["Sc", 0.8288, 0.497, 0.7006], ["Sc", 0.8358, 0.288, 0.7706], ["O", 0.3599, 0.1646, 0.9604], ["O", 0.2302, 0.4258, 0.7868], ["O", 0.5141, 0.5408, 0.7784], ["O", 0.1748, 0.0148, 0.7226]]}, "structure_after_r2scan": {"lattice_angstrom": [[9.567, 5.524, 0.0], [-9.567, 5.524, 0.0], [0.0, 0.0, 44.326]], "sites_fractional": [["Ga", 0.9975, 0.5, 0.6335], ["Ga", 0.1625, 0.8323, 0.6345], ["Ga", 0.9989, 0.9995, 0.6325], ["Ga", 0.1634, 0.334, 0.6325], ["Ga", 0.3314, 0.6693, 0.6335], ["Ga", 0.3301, 0.1669, 0.6312], ["Ga", 0.4986, 0.5019, 0.6328], ["Ga", 0.6623, 0.8316, 0.6319], ["Ga", 0.4973, 0.9999, 0.6327], ["Ga", 0.6642, 0.3337, 0.6326], ["Ga", 0.831, 0.6679, 0.6345], ["Ga", 0.8316, 0.1698, 0.6322], ["N", 0.1628, 0.6669, 0.619], ["N", 0.3293, 0.9982, 0.6189], ["N", 0.1637, 0.167, 0.6179], ["N", 0.3312, 0.5017, 0.6191], ["N", 0.4983, 0.8347, 0.618], ["N", 0.498, 0.3338, 0.6182], ["N", 0.6666, 0.6676, 0.6184], ["N", 0.8314, 0.0008, 0.619], ["N", 0.6637, 0.1672, 0.6183], ["N", 0.8314, 0.5015, 0.6193], ["N", 0.9975, 0.8322, 0.619], ["N", 0.9976, 0.3354, 0.6181], ["Ga", 0.1661, 0.6668, 0.5749], ["Ga", 0.3325, 0.9991, 0.5746], ["Ga", 0.1661, 0.1668, 0.5742], ["Ga", 0.3332, 0.5005, 0.5748], ["Ga", 0.4997, 0.8335, 0.5743], ["Ga", 0.5001, 0.3336, 0.5743], ["Ga", 0.6672, 0.6668, 0.5745], ["Ga", 0.8332, 0.0002, 0.5746], ["Ga", 0.6662, 0.1667, 0.5744], ["Ga", 0.8335, 0.5007, 0.5749], ["Ga", 0.9998, 0.8328, 0.5748], ["Ga", 0.9998, 0.334, 0.5743], ["N", 0.0, 0.5, 0.56], ["N", 0.1667, 0.8333, 0.56], ["N", 0.0, 0.0, 0.56], ["N", 0.1667, 0.3333, 0.56], ["N", 0.3333, 0.6667, 0.56], ["N", 0.3333, 0.1667, 0.56], ["N", 0.5, 0.5, 0.56], ["N", 0.6667, 0.8333, 0.56], ["N", 0.5, 0.0, 0.56], ["N", 0.6667, 0.3333, 0.56], ["N", 0.8333, 0.6667, 0.56], ["N", 0.8333, 0.1667, 0.56], ["Ga", 0.0, 0.5, 0.5158], ["Ga", 0.1667, 0.8333, 0.5158], ["Ga", 0.0, 0.0, 0.5158], ["Ga", 0.1667, 0.3333, 0.5158], ["Ga", 0.3333, 0.6667, 0.5158], ["Ga", 0.3333, 0.1667, 0.5158], ["Ga", 0.5, 0.5, 0.5158], ["Ga", 0.6667, 0.8333, 0.5158], ["Ga", 0.5, 0.0, 0.5158], ["Ga", 0.6667, 0.3333, 0.5158], ["Ga", 0.8333, 0.6667, 0.5158], ["Ga", 0.8333, 0.1667, 0.5158], ["N", 0.1667, 0.6667, 0.5014], ["N", 0.3333, 1.0, 0.5014], ["N", 0.1667, 0.1667, 0.5014], ["N", 0.3333, 0.5, 0.5014], ["N", 0.5, 0.8333, 0.5014], ["N", 0.5, 0.3333, 0.5014], ["N", 0.6667, 0.6667, 0.5014], ["N", 0.8333, 1.0, 0.5014], ["N", 0.6667, 0.1667, 0.5014], ["N", 0.8333, 0.5, 0.5014], ["N", 0.0, 0.8333, 0.5014], ["N", 1.0, 0.3333, 0.5014], ["Ga", 0.1667, 0.6667, 0.4572], ["Ga", 0.3333, 1.0, 0.4572], ["Ga", 0.1667, 0.1667, 0.4572], ["Ga", 0.3333, 0.5, 0.4572], ["Ga", 0.5, 0.8333, 0.4572], ["Ga", 0.5, 0.3333, 0.4572], ["Ga", 0.6667, 0.6667, 0.4572], ["Ga", 0.8333, 1.0, 0.4572], ["Ga", 0.6667, 0.1667, 0.4572], ["Ga", 0.8333, 0.5, 0.4572], ["Ga", 0.0, 0.8333, 0.4572], ["Ga", 1.0, 0.3333, 0.4572], ["N", 0.0, 0.5, 0.4428], ["N", 0.1667, 0.8333, 0.4428], ["N", 0.0, 0.0, 0.4428], ["N", 0.1667, 0.3333, 0.4428], ["N", 0.3333, 0.6667, 0.4428], ["N", 0.3333, 0.1667, 0.4428], ["N", 0.5, 0.5, 0.4428], ["N", 0.6667, 0.8333, 0.4428], ["N", 0.5, 0.0, 0.4428], ["N", 0.6667, 0.3333, 0.4428], ["N", 0.8333, 0.6667, 0.4428], ["N", 0.8333, 0.1667, 0.4428], ["Ga", 0.0, 0.5, 0.3986], ["Ga", 0.1667, 0.8333, 0.3986], ["Ga", 0.0, 0.0, 0.3986], ["Ga", 0.1667, 0.3333, 0.3986], ["Ga", 0.3333, 0.6667, 0.3986], ["Ga", 0.3333, 0.1667, 0.3986], ["Ga", 0.5, 0.5, 0.3986], ["Ga", 0.6667, 0.8333, 0.3986], ["Ga", 0.5, 0.0, 0.3986], ["Ga", 0.6667, 0.3333, 0.3986], ["Ga", 0.8333, 0.6667, 0.3986], ["Ga", 0.8333, 0.1667, 0.3986], ["N", 0.1667, 0.6667, 0.3842], ["N", 0.3333, 1.0, 0.3842], ["N", 0.1667, 0.1667, 0.3842], ["N", 0.3333, 0.5, 0.3842], ["N", 0.5, 0.8333, 0.3842], ["N", 0.5, 0.3333, 0.3842], ["N", 0.6667, 0.6667, 0.3842], ["N", 0.8333, 1.0, 0.3842], ["N", 0.6667, 0.1667, 0.3842], ["N", 0.8333, 0.5, 0.3842], ["N", 0.0, 0.8333, 0.3842], ["N", 1.0, 0.3333, 0.3842], ["H", 0.3333, 1.0, 0.3612], ["H", 0.1667, 0.1667, 0.3612], ["H", 0.3333, 0.5, 0.3612], ["H", 0.5, 0.8333, 0.3612], ["H", 0.6667, 0.6667, 0.3612], ["H", 0.6667, 0.1667, 0.3612], ["H", 0.8333, 0.5, 0.3612], ["H", 0.0, 0.8333, 0.3612], ["H", 1.0, 0.3333, 0.3612], ["Ga", 0.001, 0.5, 0.9985], ["Ga", 0.1671, 0.831, 0.0], ["Ga", 0.0022, 0.997, 0.0002], ["Ga", 0.1739, 0.3368, 0.0002], ["Ga", 0.3358, 0.6656, 0.9989], ["Ga", 0.3348, 0.1659, 0.0015], ["Ga", 0.5022, 0.5018, 0.9987], ["Ga", 0.6689, 0.8306, 0.9987], ["Ga", 0.5009, 0.9972, 0.0018], ["Ga", 0.6698, 0.3361, 0.0008], ["Ga", 0.8348, 0.6652, 0.9977], ["Ga", 0.8383, 0.1662, 0.0032], ["N", 0.1694, 0.6656, 0.0138], ["N", 0.3338, 0.9975, 0.015], ["N", 0.1678, 0.1663, 0.0146], ["N", 0.3384, 0.5025, 0.0144], ["N", 0.5024, 0.8309, 0.0143], ["N", 0.5024, 0.3356, 0.0144], ["N", 0.6697, 0.665, 0.0136], ["N", 0.8345, 0.9955, 0.0148], ["N", 0.6683, 0.1672, 0.0146], ["N", 0.8362, 0.5017, 0.0142], ["N", 0.0002, 0.8299, 0.014], ["N", 0.006, 0.3369, 0.0146], ["Ga", 0.1672, 0.6664, 0.0579], ["Ga", 0.3329, 0.9993, 0.0588], ["Ga", 0.1664, 0.1667, 0.0585], ["Ga", 0.3344, 0.5007, 0.0583], ["Ga", 0.5003, 0.8323, 0.0583], ["Ga", 0.5005, 0.3344, 0.0584], ["Ga", 0.6673, 0.6663, 0.0578], ["Ga", 0.8331, 0.9983, 0.0586], ["Ga", 0.6665, 0.167, 0.0588], ["Ga", 0.8343, 0.5011, 0.0581], ["Ga", 0.9995, 0.8323, 0.0581], ["Ga", 0.0017, 0.3351, 0.0585], ["N", 0.0, 0.5, 0.073], ["N", 0.1667, 0.8333, 0.073], ["N", 0.0, 0.0, 0.073], ["N", 0.1667, 0.3333, 0.073], ["N", 0.3333, 0.6667, 0.073], ["N", 0.3333, 0.1667, 0.073], ["N", 0.5, 0.5, 0.073], ["N", 0.6667, 0.8333, 0.073], ["N", 0.5, 0.0, 0.073], ["N", 0.6667, 0.3333, 0.073], ["N", 0.8333, 0.6667, 0.073], ["N", 0.8333, 0.1667, 0.073], ["Ga", 0.0, 0.5, 0.1172], ["Ga", 0.1667, 0.8333, 0.1172], ["Ga", 0.0, 0.0, 0.1172], ["Ga", 0.1667, 0.3333, 0.1172], ["Ga", 0.3333, 0.6667, 0.1172], ["Ga", 0.3333, 0.1667, 0.1172], ["Ga", 0.5, 0.5, 0.1172], ["Ga", 0.6667, 0.8333, 0.1172], ["Ga", 0.5, 0.0, 0.1172], ["Ga", 0.6667, 0.3333, 0.1172], ["Ga", 0.8333, 0.6667, 0.1172], ["Ga", 0.8333, 0.1667, 0.1172], ["N", 0.1667, 0.6667, 0.1316], ["N", 0.3333, 1.0, 0.1316], ["N", 0.1667, 0.1667, 0.1316], ["N", 0.3333, 0.5, 0.1316], ["N", 0.5, 0.8333, 0.1316], ["N", 0.5, 0.3333, 0.1316], ["N", 0.6667, 0.6667, 0.1316], ["N", 0.8333, 1.0, 0.1316], ["N", 0.6667, 0.1667, 0.1316], ["N", 0.8333, 0.5, 0.1316], ["N", 0.0, 0.8333, 0.1316], ["N", 1.0, 0.3333, 0.1316], ["Ga", 0.1667, 0.6667, 0.1758], ["Ga", 0.3333, 1.0, 0.1758], ["Ga", 0.1667, 0.1667, 0.1758], ["Ga", 0.3333, 0.5, 0.1758], ["Ga", 0.5, 0.8333, 0.1758], ["Ga", 0.5, 0.3333, 0.1758], ["Ga", 0.6667, 0.6667, 0.1758], ["Ga", 0.8333, 1.0, 0.1758], ["Ga", 0.6667, 0.1667, 0.1758], ["Ga", 0.8333, 0.5, 0.1758], ["Ga", 0.0, 0.8333, 0.1758], ["Ga", 1.0, 0.3333, 0.1758], ["N", 0.0, 0.5, 0.1902], ["N", 0.1667, 0.8333, 0.1902], ["N", 0.0, 0.0, 0.1902], ["N", 0.1667, 0.3333, 0.1902], ["N", 0.3333, 0.6667, 0.1902], ["N", 0.3333, 0.1667, 0.1902], ["N", 0.5, 0.5, 0.1902], ["N", 0.6667, 0.8333, 0.1902], ["N", 0.5, 0.0, 0.1902], ["N", 0.6667, 0.3333, 0.1902], ["N", 0.8333, 0.6667, 0.1902], ["N", 0.8333, 0.1667, 0.1902], ["Ga", 0.0, 0.5, 0.2344], ["Ga", 0.1667, 0.8333, 0.2344], ["Ga", 0.0, 0.0, 0.2344], ["Ga", 0.1667, 0.3333, 0.2344], ["Ga", 0.3333, 0.6667, 0.2344], ["Ga", 0.3333, 0.1667, 0.2344], ["Ga", 0.5, 0.5, 0.2344], ["Ga", 0.6667, 0.8333, 0.2344], ["Ga", 0.5, 0.0, 0.2344], ["Ga", 0.6667, 0.3333, 0.2344], ["Ga", 0.8333, 0.6667, 0.2344], ["Ga", 0.8333, 0.1667, 0.2344], ["N", 0.1667, 0.6667, 0.2488], ["N", 0.3333, 1.0, 0.2488], ["N", 0.1667, 0.1667, 0.2488], ["N", 0.3333, 0.5, 0.2488], ["N", 0.5, 0.8333, 0.2488], ["N", 0.5, 0.3333, 0.2488], ["N", 0.6667, 0.6667, 0.2488], ["N", 0.8333, 1.0, 0.2488], ["N", 0.6667, 0.1667, 0.2488], ["N", 0.8333, 0.5, 0.2488], ["N", 0.0, 0.8333, 0.2488], ["N", 1.0, 0.3333, 0.2488], ["H", 0.3333, 1.0, 0.2718], ["H", 0.1667, 0.1667, 0.2718], ["H", 0.3333, 0.5, 0.2718], ["H", 0.5, 0.8333, 0.2718], ["H", 0.6667, 0.6667, 0.2718], ["H", 0.6667, 0.1667, 0.2718], ["H", 0.8333, 0.5, 0.2718], ["H", 0.0, 0.8333, 0.2718], ["H", 1.0, 0.3333, 0.2718], ["O", 0.6551, 0.286, 0.7859], ["O", 0.4943, 0.0062, 0.6746], ["Sc", 0.6725, 0.1296, 0.8721], ["Sc", 0.0737, 0.9262, 0.8128], ["O", 0.583, 0.4757, 0.8363], ["Sc", 0.3715, 0.43, 0.8154], ["O", 0.8335, 0.6683, 0.9551], ["O", 0.1928, 0.9881, 0.9045], ["Sc", 0.4705, 0.7477, 0.8628], ["O", 0.1596, 0.4843, 0.7256], ["O", 0.3618, 0.3301, 0.9019], ["O", 0.9852, 0.149, 0.7227], ["Sc", 0.4954, 0.3271, 0.9359], ["O", 0.6717, 0.9997, 0.9067], ["Sc", 0.1571, 0.1711, 0.6982], ["O", 0.0834, 0.1036, 0.7865], ["Sc", 0.8988, 0.9803, 0.762], ["O", 0.5088, 0.1613, 0.9081], ["Sc", 0.169, 0.6588, 0.9317], ["O", 0.8249, 0.8472, 0.7218], ["Sc", 0.3309, 0.9629, 0.8721], ["O", 0.912, 0.7178, 0.8236], ["O", 0.3422, 0.839, 0.9096], ["O", 0.6632, 0.334, 0.6748], ["O", 0.4894, 0.1726, 0.7216], ["O", 0.3349, 0.6608, 0.9565], ["O", 0.4881, 0.6683, 0.7238], ["Sc", 0.9693, 0.6609, 0.7744], ["O", 0.6549, 0.826, 0.674], ["O", 0.5025, 0.99, 0.9597], ["O", 0.0172, 0.1357, 0.8941], ["O", 0.3246, 0.1695, 0.6733], ["Sc", 0.771, 0.446, 0.8222], ["O", 0.6627, 0.8159, 0.8458], ["Sc", 0.0024, 0.3313, 0.7024], ["Sc", 0.5379, 0.3412, 0.8712], ["Sc", 0.8382, 0.496, 0.9277], ["O", 0.8272, 0.3298, 0.7251], ["O", 0.3743, 0.1524, 0.8537], ["O", 0.9364, 0.4665, 0.7933], ["Sc", 0.9928, 0.8353, 0.7064], ["O", 0.8472, 0.1653, 0.9623], ["Sc", 0.0194, 0.1902, 0.8221], ["O", 0.6503, 0.4893, 0.7225], ["O", 0.1417, 0.6249, 0.855], ["O", 0.3257, 0.3141, 0.7289], ["Sc", 0.6471, 0.6633, 0.7031], ["Sc", 0.0109, 0.4337, 0.8753], ["O", 0.192, 0.3406, 0.9587], ["Sc", 0.3259, 0.486, 0.9271], ["Sc", 0.8217, 0.0008, 0.6957], ["Sc", 0.3398, 0.8766, 0.7725], ["O", 0.2801, 0.0062, 0.7872], ["O", 0.8536, 0.1361, 0.7871], ["Sc", 0.8428, 0.963, 0.8743], ["Lu", 0.0146, 0.1737, 0.9391], ["O", 0.9829, 0.8484, 0.7699], ["O", 0.8046, 0.0992, 0.8475], ["Sc", 0.0128, 0.6991, 0.8613], ["Sc", 0.6794, 0.9767, 0.812], ["O", 0.4974, 0.6722, 0.9052], ["Sc", 0.2515, 0.145, 0.7633], ["Sc", 0.3326, 0.4942, 0.7475], ["O", 0.4994, 0.4977, 0.9561], ["Sc", 0.495, 0.8303, 0.7019], ["Sc", 0.337, 0.0009, 0.9363], ["Sc", 0.5818, 0.415, 0.7659], ["O", 0.8418, 0.8159, 0.9033], ["O", 0.7586, 0.5581, 0.7828], ["O", 0.5189, 0.991, 0.7937], ["Sc", 0.4769, 0.1487, 0.8113], ["O", 0.9918, 0.4956, 0.6761], ["O", 0.4087, 0.2744, 0.7902], ["O", 0.3323, 0.6983, 0.6737], ["O", 0.4988, 0.951, 0.8546], ["Sc", 0.6559, 0.164, 0.7018], ["O", 0.8256, 0.3124, 0.9046], ["Lu", 0.6948, 0.683, 0.8106], ["O", 0.3714, 0.6058, 0.8323], ["O", 0.9821, 0.6569, 0.7263], ["O", 0.1388, 0.313, 0.6733], ["O", 0.6664, 0.0038, 0.7198], ["O", 0.9969, 0.9958, 0.6745], ["O", 0.5151, 0.5036, 0.6737], ["O", 0.9955, 0.0069, 0.8433], ["O", 0.9967, 0.5187, 0.9574], ["O", 0.6504, 0.8054, 0.9575], ["O", 0.1669, 0.4957, 0.9084], ["O", 0.0095, 0.9967, 0.9585], ["Sc", 0.2013, 0.1615, 0.8754], ["O", 0.8262, 0.173, 0.6741], ["Sc", 0.0077, 0.8476, 0.9298], ["Sc", 0.3298, 0.006, 0.6998], ["O", 0.8327, 0.6687, 0.677], ["O", 0.2192, 0.2765, 0.8401], ["O", 0.1558, 0.8362, 0.6769], ["O", 0.1756, 0.7034, 0.7848], ["O", 0.6766, 0.3422, 0.9585], ["Sc", 0.1606, 0.5456, 0.8142], ["Lu", 0.6878, 0.1669, 0.9377], ["Lu", 0.1676, 0.6596, 0.7044], ["O", 0.7315, 0.8624, 0.7861], ["O", 0.1692, 0.8345, 0.9579], ["O", 0.1737, 0.8823, 0.8449], ["O", 0.0314, 0.3643, 0.8368], ["O", 0.0092, 0.6713, 0.9086], ["O", 0.6555, 0.4796, 0.9084], ["Sc", 0.5121, 0.8348, 0.9325], ["O", 0.637, 0.2582, 0.8449], ["O", 0.3378, 0.8504, 0.7261], ["Sc", 0.4876, 0.3349, 0.6974], ["O", 0.8697, 0.4952, 0.8609], ["Sc", 0.6734, 0.6696, 0.9278], ["Sc", 0.8245, 0.4983, 0.7009], ["Sc", 0.827, 0.2898, 0.7711], ["O", 0.3568, 0.1635, 0.9607], ["O", 0.2259, 0.4316, 0.7863], ["O", 0.5069, 0.5421, 0.7786], ["O", 0.171, 0.0165, 0.7231]]}, "definitions": "The barrier for holes is the channel's valence edge less the insulator's, and that for electrons is the insulator's conduction edge less the channel's. By our own rule, the glass's valence edge passes over one filled level for every 20 anions, which in oxides usually puts it 0.2 to 0.7 eV under the highest, and with nitrogen can put it further. Its conduction edge passes over up to as many empty levels that are spread over fewer than ten atoms.", "run_times": ["r²SCAN and HSE06 on the channel's crystal (4 atoms): 11 s on 16 vCPUs (Intel Xeon).", "melt, quench and vibrations of the glass with PET-MAD, 6 runs (105 atoms): 1,965 to 2,564 s each on 4 vCPUs (AMD EPYC).", "r²SCAN relaxation of the glass in the DFT code, 6 runs (105 atoms): 115 to 315 s each on 16 vCPUs (AMD EPYC).", "levels of the glass in the DFT code, once with HSE06 and twice with dielectric-dependent PBE0, 6 runs (105 atoms): 266 to 938 s each on 16 vCPUs (AMD EPYC, Intel Xeon).", "melt and quench of the insulator on the channel with PET-MAD, 10 runs (287 atoms): 831 to 2,193 s each on 16 vCPUs (AMD EPYC, Intel Xeon).", "r²SCAN relaxation of the stack in the DFT code, 10 runs (377 atoms): 356 to 1,057 s each on 16 vCPUs (AMD EPYC, Intel Xeon)."]}